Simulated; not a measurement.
{"fragment": "Ni(CH2CHCH)Cp", "formula": "NiC8H9", "abbreviations": {"Cp": "cyclopentadienyl, C5H5"}, "face": "δ-Ni₂Si(100)", "about": "Part of a network of reactions for the thermal atomic layer deposition of Ni2Si on itself. The slab was cut from the crystal at rev-vdW-DF2's lattice (a = 5.016, b = 3.715, c = 7.040 Å), and is 6.9 Å thick, with its lowest 44% of atoms held and Ni outermost. In rev-vdW-DF2 it had the lowest surface energy, by only 1 to 3%, of 57 endings of 9 low-index faces that aren't polar, each in its smallest cell, at chemical potentials midway between those of the film's equilibria with its two neighbouring solids. In rev-vdW-DF2's tests of this slab with Cl, CO and an adatom, a finer k-mesh than the energies' moved an energy of adsorption by up to 0.007 eV (0.5%), a wider cell (where the site was the same) by 0.009 eV (0.7%), and more held layers by 0.07 eV (5.0%), where the percentages are of those energies' mean size. The film is taken to be this form of the crystal, though it may grow in another, or be amorphous.", "method": "Plane-wave PAW DFT. rev-vdW-DF2 made the structures and vibrations, from starts that learned potentials proposed, and r²SCAN+rVV10, optB88-vdW and RPBE are single points on those structures. optB88-vdW is close kin to rev-vdW-DF2, so their agreement shows little, and RPBE has no dispersion, so it binds large fragments too weakly. A star marks what is adsorbed. Each fragment is alone in its cell on a clean face, where a film that grows is crowded and rough. Energies are electronic, with no zero-point energy unless they say so. The slab is Ni48Si24, with its lowest 32 atoms held, in a cell of 1.05 nm² by 22.5 Å, with a dipole correction. Its k-mesh is 2×2 shifted for structures and 3×3 for energies, which are extrapolated from a Gaussian smearing of 0.2 eV. Each energy had a search for lower electronic states. rev-vdW-DF2's also tested for a magnet, and the other methods have spin only where it found one. Free molecules and solids were relaxed in rev-vdW-DF2 too, in cells and meshes of their own, and each method has one cutoff for them and the slab. Atoms count as bonded within 1.22 times the sum of their covalent radii plus 0.1 Å, and hollows of different stacking aren't told apart. Wavenumbers are with the slab held still, so by the reduced mass the stretch of a bond to one of its atoms is too low, by up to about half where that atom is much the lighter.", "search": "The learned potential PET-MAD relaxed 112 starts, which were made by docking it at random sites. It then tried 96 changes to the lowest. Another learned potential relaxed 144 more starts. DFT relaxed 5 of the proposed structures.", "known_errors": ["Against 9 binding energies of H, O and small molecules on Ru, Rh and Ir, derived from measurements, the mean absolute error was 0.33 eV (29% of the mean size) in rev-vdW-DF2, 0.49 (43%) in r²SCAN+rVV10, 0.33 (29%) in optB88-vdW and 0.29 (25%) in RPBE. In rev-vdW-DF2, all of them were too strong. RPBE's error is mostly that of NH₃ and two alkanes, which it binds too weakly or not at all. In rev-vdW-DF2, 7 differences between them of over 0.2 eV (0.61 on average) were 25% off, and 100% had the right sign. So rev-vdW-DF2 missed our pass mark (0.2 eV and 25%, with differences under 50% off and 85% right in sign). Trends between faces are barely tested. No measured case had a halogen, a precursor or a large ligand, or was on Mo or a compound.", "In all 26 whole reactions that were checked against tabulated enthalpies (of metal halides, carbonyls and RuO₄), all four methods put the way from the gaseous precursor to the film too far uphill, by a mean 1.6 to 1.9 eV a molecule (47% to 57% of the mean size). Their spread doesn't show this error, and how it's shared among the steps is unknown.", "A random 75 early fragments were searched again, about three times as hard and from another seed. In rev-vdW-DF2 that found a state over 0.1 eV lower (3% of a mean formation energy) in 6 of them, by at most 0.8 eV. The larger ones among them had had about 50 to 65 starts on PET-MAD, where later ones have 112."], "first_starts_that_became_something_else_on_PET-MAD": {"Ni(cyclo[CH(CH)CHCHCH])(CH2CHCH)*": 2, "Ni(CH2CHCH)* + (Cp)*": 1}, "formation_energy_eV": {"reaction": "Ni(solid) + 8 CH4(g) → Ni(CH2CHCH)(Cp)* + 11.5 H2(g)", "rev-vdW-DF2": 7.0, "r²SCAN+rVV10": 7.81, "optB88-vdW": 7.18, "RPBE": 9.75, "range": "2.75 eV, 35% of their mean size (0.81 eV without RPBE)", "signs": "agree"}, "in_rev-vdW-DF2": {"bonded": "Ni to 4 Ni and 2 Si; C to 1 Ni (×5); C to 2 Ni; H to 1 Ni", "bonds_to_the_slab_Å": {"Ni1–Si(s)": [2.33, 2.35], "Ni1–Ni(s)": [2.58, 2.61, 2.62, 2.72], "C4–Ni(s)": [2.14], "C6–Ni(s)": [2.14], "C8–Ni(s)": [2.14], "C10–Ni(s)": [2.1], "C12–Ni(s)": [1.9], "C16–Ni(s)": [2.04, 2.17], "H18–Ni(s)": [1.77]}, "own_bonds_Å": {"Ni1–C2": 2.07, "C2–C4": 1.47, "C4–C6": 1.42, "C6–C8": 1.48, "C2–C10": 1.48, "C8–C10": 1.42, "Ni1–C12": 2.07, "Ni1–C14": 2.23, "C12–C14": 1.41, "C14–C16": 1.48, "C16–H18": 1.16}, "bader_charge_e": -0.72, "bader_charges_e": {"Ni1": 0.2, "C2": -0.11, "C4": -0.12, "C6": -0.12, "C8": -0.12, "C10": -0.12, "C12": -0.3, "C14": -0.08, "C16": -0.22}, "work_function_eV": {"clean": 4.95, "with_it": 4.07}, "d_band_centre_of_the_bonded_atoms_when_clean_eV": -1.55, "largest_move_of_a_slab_atom_Å": 0.43, "wavenumbers_cm-1": "99 123 137 153 174 178 184 207 246 269 317 337 342 413 480 536 570 602 687 707 712 742 760 762 776 841 855 872 928 934 960 982 1031 1047 1059 1145 1179 1219 1252 1256 1294 1346 1348 1381 1385 2313 2937 2960 2984 3039 3073 3081 3090 3097", "poses_and_their_eV_above_it_on_the_structures_mesh": [["Ni to 4 Ni and 2 Si; C to 1 Ni (×5); C to 2 Ni; H to 1 Ni", 0.0], ["Ni to 4 Ni and 2 Si; C to 1 Ni (×3); C to 2 Ni (×2); H to 1 Ni", 0.12], ["Ni to 4 Ni and 2 Si; C to 1 Ni (×6); C to 2 Ni; H to 1 Ni", 0.13], ["Ni to 4 Ni and 2 Si; C to 1 Ni (×6); C to 2 Ni; C to 1 Ni and 1 Si", 0.3]], "structure_Å": "Ni1 0.00 0.00 0.57; C2 0.88 1.03 2.14; H3 0.35 0.52 2.95; C4 2.34 0.83 2.06; H5 2.83 -0.07 2.45; C6 2.97 2.08 1.84; H7 4.01 2.30 2.09; C8 1.92 3.12 1.82; H9 2.13 4.17 2.05; C10 0.67 2.48 2.02; H11 -0.23 2.97 2.40; C12 -1.80 -0.53 1.44; H13 -2.13 0.20 2.20; C14 -0.92 -1.52 1.92; H15 -0.51 -1.34 2.93; C16 -0.66 -2.89 1.45; H17 0.15 -3.35 2.03; H18 -1.61 -3.54 1.65; Ni(s) -0.50 -0.57 -1.89; Ni(s) 1.20 1.23 -1.40; Si(s) -0.96 1.71 -0.69; Si(s) 1.78 -0.91 -0.66; Ni(s) -2.46 -0.08 -0.28; Ni(s) 0.15 -2.54 -0.39; Ni(s) 3.21 0.85 0.11; Ni(s) 0.70 3.25 0.07; Ni(s) -1.56 -4.28 0.04"}, "notes_on_the_results": {"doubts": ["It has a ring that lies on the slab, and holds its Ni by only one carbon, so it's well on the way to splitting."]}, "run_times": ["a search for a fragment's poses with the learned potential PET-MAD (90 atoms): 1,126 s on 16 vCPUs (Intel Xeon).", "relaxations with a learned potential, and not DFT (90 atoms): 34 s on one shared H100.", "rev-vdW-DF2 relaxation of a slab, 6 runs (72 to 90 atoms): 23 to 134 s each on 16 vCPUs (AMD EPYC).", "rev-vdW-DF2 single point on a slab, with a search for lower electronic states, 3 runs (72 to 90 atoms): 21 to 236 s each on 16 vCPUs (AMD EPYC).", "r²SCAN+rVV10 single point on a slab, with a search for lower electronic states, 2 runs (72 to 90 atoms): 89 to 113 s each on 16 vCPUs (AMD EPYC).", "optB88-vdW single point on a slab, with a search for lower electronic states, 2 runs (72 to 90 atoms): 32 to 68 s each on 16 vCPUs (AMD EPYC).", "RPBE single point on a slab, with a search for lower electronic states, 2 runs (72 to 90 atoms): 26 to 56 s each on 16 vCPUs (AMD EPYC).", "rev-vdW-DF2 force constants of an adsorbate by finite differences in the DFT code, 3 runs (90 atoms): 563 to 1,511 s each on 16 vCPUs (AMD EPYC, Intel Xeon)."]}